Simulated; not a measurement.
{"formula": "ZrTi2O6", "space_group": "Cm", "property": "Seebeck coefficient against doping and temperature", "of": {"carriers": "electrons"}, "method": {"name": "Boltzmann equation at a constant relaxation time, on HSE06's bands with spin–orbit coupling, as our own script fitted them to its levels and r²SCAN's", "program": "The DFT code and BoltzTraP2 26.3.1", "known_error": "In our only tests with gaps over 1 eV in r²SCAN, on three oxides and TiCoSb, whose gaps reach 2.2 eV, it fell short of all 14 measured coefficients, typically by a third."}, "notes": ["BoltzTraP2 interpolated the bands from 237 k-points that symmetry leaves distinct, and misses further points near the edges by about 1 meV.", "Each mass is that of one parabolic band with as many electrons and the same conductivity or Seebeck coefficient.", "The values without an axis are for grains of all orientations side by side. In so low a symmetry the axes are the conductivity's principal ones, which are found anew at each doping and temperature.", "While one sign of carrier conducts, the coefficient depends on how the relaxation time changes with energy, and not on its length. The second set of values has scattering in proportion to the density of states, which in doped crystals missed measurements by more, nearly always falling short, and sometimes had the wrong sign.", "The highest power factor is sought among the dopings of 10¹⁷ to 10²¹ per cm³ that give the coefficient the carriers' own sign, and leave the Fermi level within 0.5 eV of the gap.", "Doping only moves the Fermi level in the static crystal's bands, which is crude at 10²¹ per cm³. Phonon drag and polarons are left out, and whether the crystal can be so doped or so heated isn't calculated.", "The remaining notes are on the crystal's structure and ground state.", "In a wide-gap oxide of Ti, V, Nb, Ta, Mo or W, the gap in r²SCAN is typically 0 to 15% below the measured edge of absorption, by our tests."], "structure": {"cell": {"a": 9.819, "b": 3.653, "c": 6.625, "beta": 118.86}, "sites": [["Zr", "2a", 0, 0, 0], ["Ti", "2a", 0.1547, 0, 0.6007], ["Ti", "2a", 0.7991, 0, 0.3573], ["O", "2a", 0.2382, 0, 0.3471], ["O", "2a", 0.3344, 0, 0.8723], ["O", "2a", 0.6215, 0, 0.0568], ["O", "2a", 0.6812, 0, 0.5496], ["O", "2a", 0.9464, 0, 0.2632], ["O", "2a", 0.9913, 0, 0.6725]], "relaxed_in": "r²SCAN", "starting_structure": "a calculated one from the Alexandria database"}, "values": {"net_doping_per_cm3": [1e+18, 1e+19, 1e+20, 1e+21], "seebeck_coefficient_microvolt_per_K": {"300 K": [-636, -438, -245, -86], "600 K": [-719, -521, -324, -137], "900 K": [-760, -562, -364, -170]}, "seebeck_coefficient_with_scattering_by_density_of_states_microvolt_per_K": {"300 K": [-588, -390, -199, -49], "600 K": [-670, -472, -276, -97], "900 K": [-716, -517, -320, -129]}, "seebeck_coefficient_by_axis_microvolt_per_K": {"best conducting": {"300 K": [-638, -440, -246, -91], "600 K": [-725, -527, -330, -145], "900 K": [-766, -568, -370, -176]}, "second": {"300 K": [-619, -421, -226, -78], "600 K": [-689, -491, -295, -131], "900 K": [-748, -549, -353, -160]}, "third": {"300 K": [-658, -460, -264, -71], "600 K": [-723, -524, -324, -100], "900 K": [-742, -544, -344, -149]}}, "conductivity_over_relaxation_time_1e18_per_ohm_m_s": {"300 K": [0.012, 0.12, 1.2, 11], "600 K": [0.011, 0.11, 1.1, 10], "900 K": [0.0093, 0.093, 0.92, 8.3]}, "conductivity_over_relaxation_time_by_axis_1e18_per_ohm_m_s": {"best conducting": {"300 K": [0.025, 0.25, 2.5, 24], "600 K": [0.023, 0.23, 2.3, 22], "900 K": [0.02, 0.2, 2.0, 18]}, "second": {"300 K": [0.0074, 0.074, 0.72, 5.3], "600 K": [0.0054, 0.054, 0.53, 4.5], "900 K": [0.0041, 0.041, 0.4, 3.6]}, "third": {"300 K": [0.0045, 0.045, 0.46, 4.8], "600 K": [0.0045, 0.045, 0.45, 3.7], "900 K": [0.0036, 0.036, 0.36, 2.9]}}, "fermi_level_above_the_conduction_band_bottom_eV": {"300 K": [-0.13, -0.07, 0.0, 0.11], "600 K": [-0.31, -0.19, -0.07, 0.08], "900 K": [-0.52, -0.34, -0.16, 0.04]}, "conductivity_mass_in_electron_masses": {"300 K": [2.3, 2.3, 2.3, 2.5], "600 K": [2.5, 2.5, 2.6, 2.8], "900 K": [3.0, 3.0, 3.1, 3.4]}, "seebeck_mass_in_electron_masses": {"300 K": [3.0, 3.0, 3.0, 3.0], "600 K": [2.9, 2.9, 2.9, 2.7], "900 K": [2.6, 2.6, 2.6, 2.5]}, "highest_power_factor_over_relaxation_time_1e10_W_per_m_K2_s": {"300 K": 9.5, "600 K": 20, "900 K": 24}, "doping_at_that_power_factor_per_cm3": {"300 K": 4e+20, "600 K": 7e+20, "900 K": 9e+20}, "seebeck_coefficient_at_that_power_factor_microvolt_per_K": {"300 K": -136, "600 K": -170, "900 K": -183}, "gap_of_these_bands_eV": 4.68}, "ground_state": {"method": "r²SCAN", "program": "dft", "energy_above_hull_meV_per_atom": 45, "magnetic_order": "none"}, "notes_on_the_results": {"notes": ["The bands are r²SCAN's, corrected by a fit to HSE06's own levels at 59 k-points. Near the edges the fit misses a point that is left out of it by about 2 meV, on average.", "The bands have a gap of 4.68 eV, against a gap of 3.44 eV in r²SCAN with spin–orbit coupling.", "Within 0.3 eV of their bottom, the conduction bands have minima at Γ (one valley).", "The remaining notes are on the crystal's structure and ground state.", "Another structure of this formula, one from the Materials Project in space group P1, lies 12 meV per atom below the crystal."]}, "run_times": {"this_property": ["r²SCAN+SOC single point with band energies, 4 runs (9 atoms, 108 k-points): from 11 s (bands at 21 k-points) to 24 s (bands at 132 k-points) on 16 vCPUs (AMD EPYC), summing to 63 s.", "Gaussian-process model of a hybrid's correction to the bands, 3 runs: 2 to 4 s each on 4 vCPUs (AMD EPYC), summing to 9 s.", "HSE06+SOC single point with band energies, 2 runs (9 atoms, 60 k-points, light settings): 59 s (bands at 17 k-points) and 72 s (bands at 21 k-points) on 16 vCPUs (AMD EPYC).", "BoltzTraP2, band interpolation and Boltzmann transport (9 atoms, 22 bands, 237 irreducible k-points): 11 s on 4 vCPUs (AMD EPYC).", "BoltzTraP2, band interpolation and search for valleys (9 atoms, 22 bands, 237 irreducible k-points): 5 s on 4 vCPUs (AMD EPYC).", "Together these used 53 vCPU-minutes."]}}